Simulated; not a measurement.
{"formula": "TiNi5Al4", "space_group": "P4/mmm", "property": "magnetic ground state among collinear orders", "method": {"name": "r²SCAN", "program": "dft", "known_error": "On metals with no moment on V to Ni or in an f shell in our tests, it told rightly whether a magnet has a net moment or is an antiferromagnet in 4 of 7, gave moments to 7 of 18 that have no magnetic order, and made weak magnets' moments several times too large. Its competing phases and elements may have used any of our builds. Put on one zero, their energies agreed within 0.13 meV per atom in nine of ten, but about one magnetic run in fifty ended in another state."}, "notes": ["The moments are spins alone, and a site's is that within a sphere whose radius is about 0.4 of its atom's shortest bond.", "A label such as Ni2 counts that element's sites, in the structure's order.", "Plain r²SCAN's moments in the antiferromagnetic metals that we tested were about right where the measured ones are large, but 1 to 2 μB too high where those are about 2 μB or less. Plain r²SCAN also gives moments, small or large, to many metals that have no magnetic order."], "caution": "Some of these results are doubtful; see the notes after them.", "values": {"magnetic_order": "antiferromagnetic", "kind_of_order_is_decided_in_this_method": false, "net_moment_μB_per_formula_unit": 0.0, "site_moments_μB": {"Ti": [0.45, -0.45], "Ni2": [0.15, -0.15]}, "list_of_orders": [{"order": "the ground state's order (spins opposed in none of the Ti–Ti pairs at 2.83 Å and all at 15.00 Å)", "energy_meV_per_magnetic_atom": -1.4}, {"order": "parallel spins", "energy_meV_per_magnetic_atom": 0}, {"order": "spins opposed in none of the Ti–Ti pairs at 2.83 Å and half at 15.00 Å", "energy_meV_per_magnetic_atom": 0.5}, {"order": "spins opposed in 1/4 of the Ti–Ti pairs at 2.83 Å and all at 15.00 Å (0.3 μB on Ti)", "energy_meV_per_magnetic_atom": 19.3}]}, "structure": {"cell": {"a": 2.843, "c": 14.919}, "sites": [["Ti", "1a", 0, 0, 0], ["Ni", "1d", 0.5, 0.5, 0.5], ["Ni", "2h", 0.5, 0.5, 0.1136], ["Ni", "2h", 0.5, 0.5, 0.3069], ["Al", "2g", 0, 0, 0.2088], ["Al", "2g", 0, 0, 0.4034]], "relaxed_in": "r²SCAN", "starting_structure": "a calculated one from the Alexandria database"}, "ground_state": {"method": "r²SCAN", "program": "dft", "energy_above_hull_meV_per_atom": 45}, "notes_on_the_results": {"notes": ["By their coarse meshes of k-points, the list's energies can be several meV off.", "The magnetic order is undecided, since the lowest states are too close to rank with confidence. One of them has a net moment of 0.9 μB per formula unit, and the values are for another. Spins are parallel out to 14.50 Å, and opposed in all of the Ti–Ti pairs at 14.92 Å and in all at 15.19 Å. The spins form alternating (001) layers, 14.9 Å apart.", "This is the lowest state found from 11 collinear starts. The list's distances and energies, per Ti, are from rougher runs with fewer k-points, on the structure relaxed from parallel spins. With the two compared states relaxed and with the full k-points, this state lies 0.5 meV per Ti below parallel spins. The list leaves out further states, from +19.5 up."]}}